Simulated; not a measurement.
{"formula": "KEr2Cu3Se5", "space_group": "Cmcm", "property": "effective masses", "method": {"name": "r²SCAN without spin–orbit coupling or phonons, as the bare bands' conductivity masses, averaged over each edge's carriers at 300 K", "program": "Our DFT code and BoltzTraP2 26.3.1", "known_error": "We have no test with 4f electrons in the core, and in our tests against HSE06 with spin–orbit coupling, r²SCAN's mean masses were 8% off for the electrons of 12 semiconductors and 13% off for the holes of nine, which were mostly too light."}, "notes": ["A carrier's mass is the harmonic mean over directions.", "The distance to the next band is the least at one k-point, among the states within 0.1 eV of the edge.", "Real 4f levels, which are left out, can lie within the gap, and then take the place of a band edge.", "Coordinates of k are in the reciprocal axes of the conventional cell.", "The remaining notes are on the crystal's structure and ground state.", "Er is calculated as trivalent, with its 4f electrons held in the core, so their moment and levels are left out. Its PAW file is pslibrary's, regenerated with an added f projector that was set by agreement with VASP.", "r²SCAN puts Cu's and Ag's filled d levels too high, so such a compound's gap is typically 0.6 to 1.1 eV too narrow, and can close."], "values": {"electron_mass_mₑ": 0.49, "electron_masses_by_direction_mₑ": {"along a": 0.24, "along b": 0.91, "along c": 1.2}, "electron_density_of_states_mass_mₑ": 0.6, "effective_density_of_conduction_states_at_300_K_per_cm3": 1.2e+19, "conduction_bottom_at": "zone-boundary point k = (0, 1, 0)", "distance_to_the_next_conduction_band_eV": 0.03, "hole_mass_mₑ": 0.64, "hole_masses_by_direction_mₑ": {"along a": 0.29, "along c": 1.0, "along b": 3.3}, "hole_density_of_states_mass_mₑ": 0.9, "effective_density_of_valence_states_at_300_K_per_cm3": 2.1e+19, "valence_top_at": "Γ", "distance_to_the_next_valence_band_eV": 0.07}, "structure": {"cell": {"a": 4.073, "b": 14.288, "c": 16.816}, "sites": [["K", "4c", 0, 0.0616, 0.25], ["Er", "8f", 0, 0.1927, 0.5935], ["Cu", "4c", 0, 0.34, 0.25], ["Cu", "8f", 0, 0.4166, 0.5284], ["Se", "4c", 0, 0.7493, 0.25], ["Se", "8f", 0, 0.1651, 0.0711], ["Se", "8f", 0, 0.4401, 0.1194]], "relaxed_in": "r²SCAN", "starting_structure": "a calculated one from the Materials Project"}, "ground_state": {"method": "r²SCAN", "program": "our DFT code", "energy_above_hull_meV_per_atom": 9, "magnetic_order_without_4f_moments": "none"}, "run_times": {"this_property": ["Our DFT code, r²SCAN single point with band energies, 6 runs (22 atoms, 20 k-points): from 19 s (bands at 40 k-points) to 1.9 min (bands at 320 k-points) on 16 vCPUs (AMD EPYC), summing to 6.3 min.", "BoltzTraP2, band interpolation and Boltzmann transport (22 atoms, 11 bands, 452 irreducible k-points): 22 s on 4 vCPUs (Intel Xeon).", "Together these used 1.7 vCPU-hours."]}}